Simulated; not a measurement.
{"material": "amorphous As₁₁Ge₅Se₈₄", "nominal_atomic_percent": {"As": 11.0, "Ge": 5.0, "Se": 84.0}, "how_its_cells_were_made": "A learned potential (a NEP) cooled 6 melts of about 100 atoms (starting temperature 1200 K) at 0.7 K/ps, under 0.3 GPa, and another, PET-MAD, annealed them. VASP, in r²SCAN+rVV10 without spin, then relaxed each glass's atoms and volume at 0 K. The melts were cooled under a load, which was chosen to bring six trial glasses near their measured densities. So fast a quench leaves more disorder than a real glass has, and the composition may really crystallise or unmix.", "cell": "Number 4 of 6. One cell's values scatter about the glass's.", "atoms_in_the_cell": {"As": 10, "Ge": 5, "Se": 82}, "structure": {"method": "A learned potential's quench, last relaxed in r²SCAN+rVV10 by our DFT code.", "cubic_cell_side_angstrom": 14.219, "positions_angstrom": {"As": [[1.29, 5.38, 2.55], [7.75, 5.77, 3.65], [3.93, 13.85, 0.45], [13.32, 4.45, 7.57], [1.35, 9.84, 1.57], [6.88, 12.57, 7.23], [4.25, 4.51, 10.0], [13.11, 13.22, 10.94], [5.03, 9.6, 6.75], [13.92, 7.73, 6.11]], "Ge": [[6.29, 1.58, 8.72], [1.92, 6.53, 8.02], [6.81, 12.42, 14.16], [2.12, 11.86, 4.43], [0.92, 12.83, 7.97]], "Se": [[2.92, 1.07, 9.84], [3.4, 4.41, 3.37], [6.89, 8.51, 11.11], [8.57, 10.71, 2.53], [12.37, 3.69, 9.67], [4.59, 7.2, 1.9], [5.95, 10.57, 10.32], [6.12, 7.62, 3.66], [13.2, 10.04, 5.59], [5.62, 11.54, 5.42], [13.88, 7.68, 12.34], [6.33, 11.33, 2.0], [11.02, 13.26, 3.74], [10.39, 4.02, 4.2], [12.39, 0.88, 8.3], [9.18, 12.27, 6.4], [11.06, 2.23, 1.74], [0.38, 13.6, 1.51], [13.12, 2.3, 6.49], [5.79, 6.61, 14.21], [4.08, 10.41, 8.87], [6.95, 4.2, 2.02], [7.0, 8.54, 13.43], [10.63, 5.69, 1.08], [12.81, 12.2, 13.08], [9.1, 7.14, 2.15], [3.11, 1.53, 13.43], [14.01, 8.0, 2.15], [0.53, 5.62, 11.65], [3.52, 13.74, 4.03], [1.43, 9.23, 12.32], [5.23, 3.57, 7.97], [14.14, 4.42, 4.33], [9.45, 0.07, 5.23], [12.08, 5.67, 4.13], [2.22, 0.6, 7.66], [12.19, 2.17, 12.43], [10.47, 5.1, 9.89], [14.11, 0.82, 12.23], [4.8, 12.36, 12.95], [14.21, 12.14, 3.37], [7.28, 0.52, 0.3], [8.51, 0.17, 11.29], [5.04, 0.11, 10.13], [3.06, 9.97, 3.3], [6.61, 0.65, 6.53], [10.69, 1.15, 13.92], [8.36, 2.05, 9.88], [2.76, 8.71, 14.19], [4.65, 3.14, 14.18], [2.1, 7.45, 5.82], [6.21, 5.09, 11.31], [0.44, 3.88, 0.87], [9.34, 13.18, 9.3], [12.34, 0.9, 3.2], [1.84, 4.75, 13.39], [9.57, 5.1, 13.31], [6.29, 2.34, 3.36], [11.76, 10.12, 12.53], [1.92, 12.55, 0.08], [6.33, 3.07, 12.51], [12.16, 9.45, 2.02], [1.8, 11.0, 6.69], [8.36, 5.11, 7.22], [1.87, 1.17, 3.65], [10.01, 3.59, 6.49], [12.9, 13.1, 7.18], [9.7, 7.08, 7.33], [8.5, 8.51, 5.95], [2.6, 2.94, 5.02], [11.62, 10.21, 10.21], [9.39, 10.91, 9.79], [9.78, 12.12, 1.1], [1.44, 4.21, 8.15], [7.74, 0.65, 2.66], [10.59, 6.56, 11.7], [14.17, 7.79, 8.55], [7.2, 9.36, 7.79], [8.78, 11.49, 13.21], [3.98, 6.78, 9.19], [0.93, 12.09, 10.22], [11.37, 9.35, 4.26]]}}, "density": {"method": "The volume that VASP's r²SCAN+rVV10 gave after the learned potential's quench.", "known_error": "It was about 4% under the measured density in 32 chalcogenide glasses and films.", "g_per_cm3": 4.38}, "thermal_conductivity": {"method": "Calculated by the harmonic theory of Allen and Feldman, in r²SCAN+rVV10 without spin, by our plane-wave PAW DFT code. That relaxed the cell's atoms again at its volume, to 0.003 eV/Å, and found its force constants by perturbation theory, at 300 eV and Γ. They were interpolated to 4×4×4 wavevectors, with the long-ranged forces of the Born charges. A mode's diffusivity sums its couplings to the others by the heat flux, and we gave that sum's delta function a Gaussian's standard deviation of 0.37 meV, which is four spacings of the lower half of the modes. The modes have Bose–Einstein statistics, and the structure is frozen at every temperature. Anharmonicity, the long free paths of sound waves, any electrons' heat and a film's interfaces are left out.", "known_error": "It usually reads low, and it failed its check on changes. For about 35 chalcogenide glasses and films at room temperature, it gave a median of about 0.75 of the measured value, and 0.6 to 1.15 for eight in ten. Most bulk selenides read about 0.7, as did Ge₂Sb₂Te₅, the best-measured film, while one laboratory's films and two Te-rich glasses mostly read high. It followed the changes among bulk Ge–Ga–Se glasses, but among like tellurides it did worse than assuming none. Other temperatures are unchecked, and many such glasses soften or crystallise below 600 K.", "at_300_k_w_per_m_k": 0.147, "along_x_y_and_z_at_300_k_w_per_m_k": [0.132, 0.155, 0.155], "by_temperature_w_per_m_k": {"100 K": 0.133, "150 K": 0.141, "200 K": 0.145, "250 K": 0.146, "300 K": 0.147, "400 K": 0.148, "500 K": 0.149, "600 K": 0.149}}, "dielectric_response": {"method": "Perturbation theory in r²SCAN+rVV10 by our DFT code, on one shifted k-point, with the ions' part from the harmonic modes at Γ. One soft mode can dominate that part in a cell.", "known_error": "These weren't checked against measurements, and defect levels in a quenched cell's gap can inflate them. In 99 chalcogenide cells the electronic constant was a median 6% above that of a method in VASP, and the static one 9%. In this cell, the program warned that the k-points may be too few for this response.", "electronic_dielectric_constant": 7.98, "static_dielectric_constant": 10.3, "mean_born_charges_e": {"As": 1.76, "Ge": 2.43, "Se": -0.36}}, "run_times": ["r²SCAN+rVV10 relaxation, perturbation theory with a field and Allen–Feldman sums in our DFT code (97 atoms): 924 s on 16 vCPUs (AMD EPYC)."]}